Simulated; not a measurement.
{"material": "amorphous Tm₂O₃ on Si", "family": "amorphous insulators on silicon, germanium and other cubic channels", "design": {"channel": "Si", "host": "Tm", "guest": null, "share": 0.1, "nitrogen": 0}, "what": "one periodic stack of amorphous Tm₂O₃ and Si(001), with two interfaces", "formula": "Tm44O82Si88", "method": "A stack is periodic, with two abrupt interfaces on Si(001), and has no native oxide, interlayer, hydrogen or fixed charge. The insulator has just enough extra anions to take the electrons of the faces' cut bonds. The insulator was melted and quenched between the faces by the learned potential PET-MAD, with every mass set to 25 u, under restraints that keep the channel whole, its back bonds free of anions, the anions apart and the film unpolarised. Then r²SCAN relaxed it for up to about eight steps at one k-point, with the channel's inner planes held, and lined up the two sides by the potentials at their atoms. The insulator's edges are medians over 6 cells of the glass alone, which PET-MAD quenched and r²SCAN relaxed. They are from PBE0 with 1/ε∞ of exact exchange, in one snapshot of PET-MAD's zero-point and 300 K vibrations. The channel's edges are HSE06's at r²SCAN's lattice, with the valence edge raised as spin–orbit coupling raises r²SCAN's. The code is our DFT code, but for the channel's lattice and spin–orbit shift and the glass's ε∞, which are VASP's.", "check_against_measurements": {"summary": "This method failed its check, against internal photoemission from one group on 12 channels and photoemission from seven groups on silicon. Between channels, a change in the insulator's conduction edge over the channel's valence edge was 0.68 eV off (root mean square), where 0.5 was allowed and predicting no change gives 0.70. A change of insulator was 0.69 eV off for electrons, against 0.64, and 0.87 for holes, against 0.92. Without silica, both were about twice as far off as predicting no change. Against internal photoemission, the conduction edges of insulators other than silica lay 0.5 eV too low on silicon, on average, and 0.5 eV too high on germanium. Barriers for holes were 0.7 eV too high on average, and Al₂O₃'s and HfO₂'s on silicon 0.9 to 2.3 eV too high. Nine of the alloy channels weren't compared, SiGe among them. The channel's gap, which the barrier for electrons subtracts, is unchecked, as are the density, the permittivity and the bonds.", "properties": {}}, "known_limit": "Where our DFT code holds a lanthanide's 4f shell in the core, it uses pslibrary's PAW files with an added f projector. That projector was set by agreement with VASP, so a repeat in VASP isn't wholly independent.", "caveats": ["The potential feels no long-range field, and it sets where the ions near the interface end up, and so the interface's dipole. Melting eight pairs again in r²SCAN moved their mean barriers by up to 0.7 eV, and the standard errors leave that out.", "A stack has a gap if r²SCAN gives it over 0.3 eV at its one k-point. The others are averaged in, and the mean is unsound if they are the majority.", "The learned potential treated Tm as Lu. DFT has Tm with its 4f shell in the core, so the edges leave out any 4f levels.", "By our own rule, a cell is partly crystallised if its cations' strongest Bragg peak is over half a perfect crystal's. Glassy ones have 0.15 to 0.4 of it, and some lie between.", "The hybrid's gaps of these glasses can miss those of real films by about 2 eV either way. Silica's is 9.9 eV against a measured 8.9 (Afanas'ev and Stesmans, 2000)."], "this_stack": {"electron_barrier_ev": 1.845, "hole_barrier_ev": 2.694, "r2scan_gap_at_one_k_point_ev": 1.221}, "mean_of_all_stacks": {"electron_barrier_ev": 1.926, "hole_barrier_ev": 2.613, "percent_with_a_gap": 90.0}, "partly_crystallised": false, "strongest_bragg_peak_of_the_cations": 0.468, "mean_atom_of_the_channel_faces": {"bonds_to_insulator_anions": 2.0, "bonds_to_insulator_cations": 0.0, "bonds_along_the_face": 0.0, "share_with_under_four_bonds": 0.0}, "largest_force_left_ev_angstrom": 0.089, "quench_ps": 13.8, "structure_from_learned_potential": {"lattice_angstrom": [[10.88, 0.0, 0.0], [0.0, 10.88, 0.0], [0.0, 0.0, 29.839]], "sites_fractional": [["Si", 0.0095, 0.0325, 0.4545], ["Si", 0.2345, 0.2335, 0.4528], ["Si", 0.972, 0.4748, 0.453], ["Si", 0.2713, 0.7606, 0.4564], ["Si", 0.4753, 0.9769, 0.463], ["Si", 0.7669, 0.2672, 0.4571], ["Si", 0.5151, 0.5274, 0.4567], ["Si", 0.7379, 0.7186, 0.4552], ["Si", 0.1234, 0.3747, 0.4092], ["Si", 0.3783, 0.1188, 0.4121], ["Si", 0.1186, 0.8721, 0.4149], ["Si", 0.3793, 0.6301, 0.4082], ["Si", 0.6204, 0.3755, 0.4137], ["Si", 0.8717, 0.1329, 0.4076], ["Si", 0.6255, 0.8738, 0.416], ["Si", 0.8705, 0.616, 0.4069], ["Si", 0.0007, 0.2515, 0.3627], ["Si", 0.2471, 0.9965, 0.3665], ["Si", 0.9992, 0.7489, 0.3659], ["Si", 0.2507, 0.5015, 0.3651], ["Si", 0.4998, 0.2485, 0.3666], ["Si", 0.747, 0.9978, 0.3665], ["Si", 0.5049, 0.7557, 0.3647], ["Si", 0.743, 0.4934, 0.3637], ["Si", 0.125, 0.125, 0.319], ["Si", 0.375, 0.375, 0.319], ["Si", 0.125, 0.625, 0.319], ["Si", 0.375, 0.875, 0.319], ["Si", 0.625, 0.125, 0.319], ["Si", 0.875, 0.375, 0.319], ["Si", 0.625, 0.625, 0.319], ["Si", 0.875, 0.875, 0.319], ["Si", 0.0, 0.0, 0.2735], ["Si", 0.25, 0.25, 0.2735], ["Si", 0.0, 0.5, 0.2735], ["Si", 0.25, 0.75, 0.2735], ["Si", 0.5, 0.0, 0.2735], ["Si", 0.75, 0.25, 0.2735], ["Si", 0.5, 0.5, 0.2735], ["Si", 0.75, 0.75, 0.2735], ["Si", 0.125, 0.375, 0.2279], ["Si", 0.375, 0.125, 0.2279], ["Si", 0.125, 0.875, 0.2279], ["Si", 0.375, 0.625, 0.2279], ["Si", 0.625, 0.375, 0.2279], ["Si", 0.875, 0.125, 0.2279], ["Si", 0.625, 0.875, 0.2279], ["Si", 0.875, 0.625, 0.2279], ["Si", 0.0, 0.25, 0.1823], ["Si", 0.25, 0.0, 0.1823], ["Si", 0.0, 0.75, 0.1823], ["Si", 0.25, 0.5, 0.1823], ["Si", 0.5, 0.25, 0.1823], ["Si", 0.75, 0.0, 0.1823], ["Si", 0.5, 0.75, 0.1823], ["Si", 0.75, 0.5, 0.1823], ["Si", 0.125, 0.125, 0.1367], ["Si", 0.375, 0.375, 0.1367], ["Si", 0.125, 0.625, 0.1367], ["Si", 0.375, 0.875, 0.1367], ["Si", 0.625, 0.125, 0.1367], ["Si", 0.875, 0.375, 0.1367], ["Si", 0.625, 0.625, 0.1367], ["Si", 0.875, 0.875, 0.1367], ["Si", 0.9934, 0.0054, 0.0926], ["Si", 0.2498, 0.2501, 0.0901], ["Si", 0.0003, 0.4975, 0.0894], ["Si", 0.2508, 0.7496, 0.0911], ["Si", 0.4997, 0.0012, 0.0888], ["Si", 0.7485, 0.2503, 0.0872], ["Si", 0.5016, 0.4993, 0.0899], ["Si", 0.7486, 0.75, 0.0912], ["Si", 0.1254, 0.3728, 0.0423], ["Si", 0.3731, 0.1263, 0.0427], ["Si", 0.1198, 0.8798, 0.0506], ["Si", 0.377, 0.6275, 0.0445], ["Si", 0.6198, 0.3737, 0.0401], ["Si", 0.8744, 0.1202, 0.0411], ["Si", 0.6253, 0.8724, 0.0437], ["Si", 0.8691, 0.6211, 0.0453], ["Si", 0.0195, 0.2276, 0.9958], ["Si", 0.2203, 0.017, 0.0026], ["Si", 0.9882, 0.7637, 0.0062], ["Si", 0.2755, 0.4816, 0.9994], ["Si", 0.475, 0.265, 0.9928], ["Si", 0.7723, 0.9652, 0.9964], ["Si", 0.5134, 0.7388, 0.9962], ["Si", 0.7201, 0.5285, 0.9965], ["O", 0.9552, 0.0248, 0.505], ["O", 0.0977, 0.831, 0.6882], ["O", 0.6106, 0.6852, 0.8649], ["O", 0.7158, 0.4888, 0.8095], ["O", 0.2068, 0.2762, 0.7556], ["Tm", 0.6241, 0.4535, 0.7447], ["Tm", 0.9439, 0.4537, 0.9126], ["Tm", 0.6577, 0.4941, 0.8814], ["O", 0.4911, 0.9431, 0.6142], ["O", 0.5058, 0.0204, 0.5131], ["O", 0.4934, 0.4, 0.8754], ["O", 0.8085, 0.3387, 0.8787], ["Tm", 0.3439, 0.9758, 0.8041], ["Tm", 0.4674, 0.1923, 0.876], ["O", 0.8735, 0.6431, 0.7122], ["O", 0.2679, 0.2836, 0.502], ["O", 0.383, 0.995, 0.8768], ["Tm", 0.6696, 0.9662, 0.6489], ["O", 0.6212, 0.0155, 0.7237], ["O", 0.2718, 0.4723, 0.8099], ["O", 0.11, 0.3377, 0.5681], ["O", 0.9893, 0.4142, 0.7903], ["Tm", 0.8338, 0.1182, 0.5533], ["O", 0.2523, 0.9423, 0.9573], ["O", 0.4642, 0.7953, 0.9489], ["O", 0.3129, 0.0615, 0.5757], ["O", 0.8732, 0.3709, 0.472], ["O", 0.5374, 0.6275, 0.7588], ["O", 0.9839, 0.7681, 0.7983], ["O", 0.1033, 0.4495, 0.8714], ["Tm", 0.0386, 0.7457, 0.5323], ["Tm", 0.1562, 0.2987, 0.8225], ["Tm", 0.7871, 0.7144, 0.8232], ["O", 0.7986, 0.8763, 0.8625], ["Tm", 0.4403, 0.6798, 0.8207], ["O", 0.863, 0.9533, 0.672], ["O", 0.1052, 0.5979, 0.5716], ["Tm", 0.483, 0.1641, 0.7287], ["Tm", 0.462, 0.7064, 0.6428], ["O", 0.7196, 0.9764, 0.5782], ["Tm", 0.9276, 0.8253, 0.7286], ["O", 0.9096, 0.6309, 0.8748], ["Tm", 0.7298, 0.7808, 0.5618], ["O", 0.9583, 0.2793, 0.9503], ["Tm", 0.9791, 0.9719, 0.8221], ["O", 0.5692, 0.5175, 0.6403], ["Tm", 0.9463, 0.4667, 0.5683], ["O", 0.986, 0.4839, 0.6419], ["O", 0.6999, 0.2461, 0.7583], ["Tm", 0.7082, 0.337, 0.6304], ["Tm", 0.2476, 0.7462, 0.7208], ["O", 0.4634, 0.3631, 0.7184], ["Tm", 0.5741, 0.8919, 0.8924], ["O", 0.2156, 0.3781, 0.664], ["Tm", 0.0937, 0.5947, 0.8155], ["Tm", 0.3313, 0.994, 0.6568], ["O", 0.7107, 0.1605, 0.6541], ["Tm", 0.948, 0.8189, 0.9081], ["O", 0.3202, 0.6481, 0.8755], ["O", 0.8437, 0.1249, 0.8249], ["O", 0.7212, 0.9973, 0.947], ["O", 0.3317, 0.5935, 0.6842], ["Tm", 0.5824, 0.8125, 0.7371], ["O", 0.3679, 0.8689, 0.4752], ["O", 0.7238, 0.1988, 0.5018], ["O", 0.9144, 0.7833, 0.5893], ["Tm", 0.8124, 0.1324, 0.8991], ["Tm", 0.3032, 0.4557, 0.8899], ["O", 0.9705, 0.2529, 0.7006], ["Tm", 0.2342, 0.4722, 0.5309], ["O", 0.5465, 0.313, 0.5881], ["O", 0.2697, 0.2435, 0.8793], ["O", 0.7589, 0.4378, 0.6922], ["O", 0.1292, 0.8457, 0.8831], ["O", 0.6137, 0.6306, 0.9841], ["Tm", 0.1313, 0.1157, 0.7291], ["O", 0.2921, 0.7806, 0.7886], ["O", 0.4315, 0.1676, 0.6549], ["Tm", 0.9664, 0.466, 0.7155], ["O", 0.4437, 0.4892, 0.5024], ["Tm", 0.6654, 0.0334, 0.8016], ["O", 0.0229, 0.5356, 0.4991], ["O", 0.8836, 0.8607, 0.9829], ["O", 0.9808, 0.03, 0.8961], ["O", 0.9677, 0.0215, 0.752], ["O", 0.4796, 0.1311, 0.8005], ["Tm", 0.2826, 0.4453, 0.7367], ["Tm", 0.2505, 0.7506, 0.9298], ["Tm", 0.7686, 0.61, 0.6539], ["O", 0.1324, 0.1219, 0.4664], ["O", 0.1433, 0.901, 0.5523], ["O", 0.5259, 0.8722, 0.8106], ["O", 0.756, 0.8511, 0.7699], ["Tm", 0.4995, 0.1154, 0.5764], ["O", 0.2384, 0.5479, 0.9526], ["Tm", 0.3444, 0.8603, 0.5585], ["O", 0.2873, 0.7804, 0.619], ["Tm", 0.547, 0.5188, 0.5651], ["O", 0.0555, 0.7167, 0.9604], ["O", 0.5188, 0.2062, 0.9467], ["Tm", 0.1879, 0.0459, 0.8974], ["Tm", 0.8254, 0.3217, 0.8085], ["O", 0.3183, 0.0411, 0.7321], ["O", 0.3444, 0.4994, 0.5908], ["O", 0.6323, 0.0758, 0.8707], ["Tm", 0.411, 0.3687, 0.6446], ["O", 0.3713, 0.3741, 0.9807], ["O", 0.2323, 0.6931, 0.5029], ["Tm", 0.0232, 0.9238, 0.628], ["O", 0.8182, 0.7616, 0.499], ["O", 0.1556, 0.0716, 0.8201], ["Tm", 0.1464, 0.1088, 0.5434], ["O", 0.5316, 0.7159, 0.5706], ["Tm", 0.058, 0.2614, 0.6338], ["Tm", 0.1844, 0.5636, 0.6344], ["O", 0.1285, 0.578, 0.7392], ["O", 0.8561, 0.2982, 0.5885], ["O", 0.149, 0.0832, 0.659], ["O", 0.6292, 0.6213, 0.4741], ["O", 0.003, 0.0981, 0.5912], ["O", 0.1272, 0.1252, 0.9806], ["O", 0.7686, 0.4947, 0.9468], ["Tm", 0.8223, 0.1286, 0.713], ["O", 0.4161, 0.8349, 0.6971], ["O", 0.6534, 0.7668, 0.6665], ["O", 0.7579, 0.5604, 0.5804]]}, "structure_after_r2scan": {"lattice_angstrom": [[10.88, 0.0, 0.0], [0.0, 10.88, 0.0], [0.0, 0.0, 29.839]], "sites_fractional": [["Si", 0.0117, 0.0301, 0.4539], ["Si", 0.2298, 0.2402, 0.4529], ["Si", 0.973, 0.4772, 0.4547], ["Si", 0.2739, 0.7591, 0.4537], ["Si", 0.4767, 0.974, 0.4614], ["Si", 0.7678, 0.2673, 0.458], ["Si", 0.5161, 0.5285, 0.4565], ["Si", 0.7367, 0.721, 0.4559], ["Si", 0.1218, 0.3795, 0.409], ["Si", 0.3774, 0.1227, 0.4137], ["Si", 0.1205, 0.8724, 0.414], ["Si", 0.3818, 0.629, 0.4068], ["Si", 0.6209, 0.3751, 0.4145], ["Si", 0.8714, 0.132, 0.4084], ["Si", 0.6266, 0.8743, 0.4151], ["Si", 0.8712, 0.6183, 0.4084], ["Si", 0.0002, 0.2517, 0.3631], ["Si", 0.2487, 0.9989, 0.3665], ["Si", 0.9993, 0.7488, 0.3656], ["Si", 0.2515, 0.5017, 0.3643], ["Si", 0.5002, 0.2488, 0.3666], ["Si", 0.7481, 0.9984, 0.366], ["Si", 0.5062, 0.756, 0.3638], ["Si", 0.7443, 0.4943, 0.3644], ["Si", 0.125, 0.125, 0.319], ["Si", 0.375, 0.375, 0.319], ["Si", 0.125, 0.625, 0.319], ["Si", 0.375, 0.875, 0.319], ["Si", 0.625, 0.125, 0.319], ["Si", 0.875, 0.375, 0.319], ["Si", 0.625, 0.625, 0.319], ["Si", 0.875, 0.875, 0.319], ["Si", 0.0, 0.0, 0.2735], ["Si", 0.25, 0.25, 0.2735], ["Si", 0.0, 0.5, 0.2735], ["Si", 0.25, 0.75, 0.2735], ["Si", 0.5, 0.0, 0.2735], ["Si", 0.75, 0.25, 0.2735], ["Si", 0.5, 0.5, 0.2735], ["Si", 0.75, 0.75, 0.2735], ["Si", 0.125, 0.375, 0.2279], ["Si", 0.375, 0.125, 0.2279], ["Si", 0.125, 0.875, 0.2279], ["Si", 0.375, 0.625, 0.2279], ["Si", 0.625, 0.375, 0.2279], ["Si", 0.875, 0.125, 0.2279], ["Si", 0.625, 0.875, 0.2279], ["Si", 0.875, 0.625, 0.2279], ["Si", 0.0, 0.25, 0.1823], ["Si", 0.25, 0.0, 0.1823], ["Si", 0.0, 0.75, 0.1823], ["Si", 0.25, 0.5, 0.1823], ["Si", 0.5, 0.25, 0.1823], ["Si", 0.75, 0.0, 0.1823], ["Si", 0.5, 0.75, 0.1823], ["Si", 0.75, 0.5, 0.1823], ["Si", 0.125, 0.125, 0.1367], ["Si", 0.375, 0.375, 0.1367], ["Si", 0.125, 0.625, 0.1367], ["Si", 0.375, 0.875, 0.1367], ["Si", 0.625, 0.125, 0.1367], ["Si", 0.875, 0.375, 0.1367], ["Si", 0.625, 0.625, 0.1367], ["Si", 0.875, 0.875, 0.1367], ["Si", 0.995, 0.0046, 0.0927], ["Si", 0.2508, 0.2488, 0.0903], ["Si", 0.0018, 0.4967, 0.0905], ["Si", 0.2524, 0.7489, 0.0916], ["Si", 0.5005, 0.0007, 0.0894], ["Si", 0.7501, 0.2493, 0.0879], ["Si", 0.5027, 0.4991, 0.0906], ["Si", 0.7491, 0.75, 0.0921], ["Si", 0.1275, 0.3749, 0.0431], ["Si", 0.3753, 0.1251, 0.0429], ["Si", 0.1231, 0.8791, 0.0511], ["Si", 0.3805, 0.6291, 0.0451], ["Si", 0.6224, 0.3741, 0.0417], ["Si", 0.8773, 0.1218, 0.0412], ["Si", 0.6267, 0.8725, 0.0445], ["Si", 0.8713, 0.6209, 0.0475], ["Si", 0.0248, 0.2296, 0.9968], ["Si", 0.2227, 0.0159, 0.0029], ["Si", 0.99, 0.7617, 0.0084], ["Si", 0.279, 0.4829, 0.0011], ["Si", 0.4779, 0.2672, 0.995], ["Si", 0.7763, 0.964, 0.9985], ["Si", 0.5194, 0.7367, 0.9966], ["Si", 0.7256, 0.5275, 0.9994], ["O", 0.9607, 0.0159, 0.5048], ["O", 0.0913, 0.8289, 0.6897], ["O", 0.6163, 0.6827, 0.8653], ["O", 0.7356, 0.4943, 0.8119], ["O", 0.2573, 0.2787, 0.758], ["Tm", 0.6417, 0.4584, 0.7472], ["Tm", 0.9604, 0.4622, 0.9141], ["Tm", 0.6765, 0.4977, 0.8849], ["O", 0.5056, 0.9564, 0.6153], ["O", 0.5076, 0.0126, 0.5126], ["O", 0.5079, 0.4042, 0.879], ["O", 0.8234, 0.342, 0.8821], ["Tm", 0.3462, 0.98, 0.8077], ["Tm", 0.4739, 0.1934, 0.8785], ["O", 0.8589, 0.6469, 0.7251], ["O", 0.2514, 0.2907, 0.5035], ["O", 0.3701, 0.0154, 0.8784], ["Tm", 0.6733, 0.983, 0.653], ["O", 0.6154, 0.0278, 0.7254], ["O", 0.3055, 0.4898, 0.8112], ["O", 0.1299, 0.3932, 0.5811], ["O", 0.0056, 0.3635, 0.784], ["Tm", 0.8519, 0.1268, 0.5536], ["O", 0.2465, 0.9446, 0.956], ["O", 0.4699, 0.7929, 0.9494], ["O", 0.3316, 0.0764, 0.5764], ["O", 0.8746, 0.3708, 0.4713], ["O", 0.5511, 0.6337, 0.7606], ["O", 0.9887, 0.7831, 0.8011], ["O", 0.1167, 0.4738, 0.8691], ["Tm", 0.0483, 0.7682, 0.529], ["Tm", 0.1746, 0.3237, 0.8207], ["Tm", 0.7952, 0.7084, 0.8214], ["O", 0.792, 0.8685, 0.8666], ["Tm", 0.4521, 0.6757, 0.8221], ["O", 0.8694, 0.9654, 0.6746], ["O", 0.1105, 0.6305, 0.5725], ["Tm", 0.4677, 0.1794, 0.7335], ["Tm", 0.4671, 0.7172, 0.6439], ["O", 0.722, 0.0019, 0.5794], ["Tm", 0.927, 0.8347, 0.7318], ["O", 0.8916, 0.6298, 0.8804], ["Tm", 0.7384, 0.7988, 0.5642], ["O", 0.9714, 0.2785, 0.9495], ["Tm", 0.9843, 0.9817, 0.8236], ["O", 0.5817, 0.5291, 0.6414], ["Tm", 0.9532, 0.4947, 0.5721], ["O", 0.9819, 0.5221, 0.647], ["O", 0.7082, 0.2506, 0.7624], ["Tm", 0.7234, 0.3466, 0.6304], ["Tm", 0.2484, 0.7556, 0.721], ["O", 0.4791, 0.3782, 0.7184], ["Tm", 0.6022, 0.8846, 0.8929], ["O", 0.2266, 0.383, 0.6678], ["Tm", 0.1473, 0.6612, 0.8276], ["Tm", 0.3418, 0.0024, 0.6574], ["O", 0.7263, 0.1733, 0.6554], ["Tm", 0.9453, 0.8138, 0.9099], ["O", 0.3218, 0.6565, 0.8762], ["O", 0.8436, 0.1232, 0.8296], ["O", 0.7278, 0.994, 0.9484], ["O", 0.3322, 0.6061, 0.683], ["Tm", 0.5884, 0.8215, 0.7388], ["O", 0.3748, 0.8619, 0.4733], ["O", 0.728, 0.2035, 0.5044], ["O", 0.9272, 0.8191, 0.5854], ["Tm", 0.8195, 0.1334, 0.9023], ["Tm", 0.3188, 0.4613, 0.8929], ["O", 0.9844, 0.2647, 0.6978], ["Tm", 0.2408, 0.4916, 0.5308], ["O", 0.5596, 0.3228, 0.5891], ["O", 0.2721, 0.2601, 0.8828], ["O", 0.7708, 0.4381, 0.6939], ["O", 0.1241, 0.8068, 0.8801], ["O", 0.6202, 0.6287, 0.9839], ["Tm", 0.1398, 0.1356, 0.7322], ["O", 0.2881, 0.7779, 0.7924], ["O", 0.44, 0.1788, 0.6592], ["Tm", 0.9767, 0.478, 0.72], ["O", 0.446, 0.492, 0.5029], ["Tm", 0.6667, 0.044, 0.8021], ["O", 0.0227, 0.5354, 0.5015], ["O", 0.8853, 0.8582, 0.9854], ["O", 0.988, 0.0226, 0.8978], ["O", 0.9756, 0.0355, 0.7534], ["O", 0.481, 0.1346, 0.8043], ["Tm", 0.3002, 0.462, 0.7377], ["Tm", 0.2524, 0.7523, 0.9326], ["Tm", 0.774, 0.6161, 0.6588], ["O", 0.1315, 0.1239, 0.4644], ["O", 0.1783, 0.9077, 0.5396], ["O", 0.5255, 0.8744, 0.8133], ["O", 0.7597, 0.8682, 0.7735], ["Tm", 0.5233, 0.1227, 0.574], ["O", 0.242, 0.5502, 0.9542], ["Tm", 0.3719, 0.8738, 0.5582], ["O", 0.2998, 0.8158, 0.6208], ["Tm", 0.5543, 0.5328, 0.5652], ["O", 0.0558, 0.7135, 0.9626], ["O", 0.5242, 0.2073, 0.9494], ["Tm", 0.1912, 0.0764, 0.8996], ["Tm", 0.8369, 0.3187, 0.8121], ["O", 0.3155, 0.0387, 0.7351], ["O", 0.3598, 0.517, 0.5913], ["O", 0.6365, 0.0771, 0.8734], ["Tm", 0.4244, 0.377, 0.6455], ["O", 0.3753, 0.3767, 0.9816], ["O", 0.2296, 0.6822, 0.4971], ["Tm", 0.029, 0.9358, 0.633], ["O", 0.8132, 0.7688, 0.4997], ["O", 0.1591, 0.0817, 0.8234], ["Tm", 0.1687, 0.1002, 0.5399], ["O", 0.5362, 0.7307, 0.5709], ["Tm", 0.0749, 0.2662, 0.6336], ["Tm", 0.1867, 0.5593, 0.6326], ["O", 0.138, 0.5863, 0.7435], ["O", 0.8778, 0.3122, 0.589], ["O", 0.1556, 0.088, 0.6622], ["O", 0.63, 0.6213, 0.4748], ["O", 0.0282, 0.1079, 0.5885], ["O", 0.1348, 0.1298, 0.982], ["O", 0.7828, 0.4898, 0.9514], ["Tm", 0.8344, 0.1475, 0.7146], ["O", 0.4228, 0.8397, 0.6997], ["O", 0.6618, 0.7796, 0.6683], ["O", 0.7674, 0.5863, 0.5834]]}, "definitions": "The barrier for holes is the channel's valence edge less the insulator's, and that for electrons is the insulator's conduction edge less the channel's. By our own rule, the glass's valence edge passes over one filled level for every 20 anions, which in oxides usually puts it 0.2 to 0.7 eV under the highest, and with nitrogen can put it further. Its conduction edge passes over up to as many empty levels that are spread over fewer than ten atoms.", "run_times": ["r²SCAN and HSE06 on the channel's crystal in our DFT code (8 atoms): 26 s on 16 vCPUs (Intel Xeon).", "melt, quench and vibrations of the glass with PET-MAD, 6 runs (100 atoms): 1,040 to 2,305 s each on 4 vCPUs (AMD EPYC, Intel Xeon).", "r²SCAN relaxation of the glass in our DFT code, 6 runs (100 atoms): 101 to 878 s each on 16 vCPUs (AMD EPYC, Intel Xeon).", "levels of the glass in our DFT code, once with HSE06 and twice with dielectric-dependent PBE0, 6 runs (100 atoms): 205 to 472 s each on 16 vCPUs (AMD EPYC, Intel Xeon).", "melt and quench of the insulator on the channel with PET-MAD, 10 runs (214 atoms): 409 to 1,300 s each on 16 vCPUs (AMD EPYC, Intel Xeon).", "r²SCAN relaxation of the stack in our DFT code, 10 runs (214 atoms): 147 to 475 s each on 16 vCPUs (AMD EPYC, Intel Xeon)."]}